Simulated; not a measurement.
{"formula": "Lu2Mo3O12", "space_group": "C2/c", "property": "large polarons", "method": {"name": "r²SCAN, by Fröhlich's model and Feynman's solution of it, from the band masses, the Born charges and the vibrations at Γ", "program": "dft", "known_error": "In our tests on six simple semiconductors and halides, the electrons' coupling lay within 20% of the value that follows from measurements in five (listed by Devreese, arXiv:cond-mat/0004497) and was half of it in CuCl (whose measured phonon we took from memory), and holes, edges of d or f bands and compounds of Pb, Bi or Po weren't tested."}, "notes": ["r²SCAN puts lutetium's filled 4f level too high, which may make the holes too heavy. In our tests on 66 wide-gap oxides of Lu, their conductivity mass in r²SCAN was typically 1.5 times that on HSE06's bands, and in 20 it was over twice that.", "Masses are in electron masses, at the polar phonons' energy from each band edge, and α is the Fröhlich coupling. The model leaves out short-range forces, which can trap a carrier whatever its α.", "Here k is in the reciprocal vectors of the cell that is given.", "The remaining notes are on the crystal's structure and ground state.", "In a wide-gap oxide of Ti, V, Nb, Ta, Mo or W, the gap in r²SCAN is typically 0 to 15% below the measured edge of absorption, by our tests."], "structure": {"cell": {"a": 7.421, "b": 11.173, "c": 11.193, "beta": 109.12}, "sites": [["Lu", "8f", 0.1669, 0.123, 0.0902], ["Mo", "4e", 0, 0.8716, 0.25], ["Mo", "8f", 0.1492, 0.388, 0.5594], ["O", "8f", 0.0569, 0.4613, 0.9159], ["O", "8f", 0.0515, 0.2809, 0.4439], ["O", "8f", 0.1299, 0.207, 0.8934], ["O", "8f", 0.133, 0.0463, 0.457], ["O", "8f", 0.1729, 0.0381, 0.7205], ["O", "8f", 0.2348, 0.313, 0.7067]], "relaxed_in": "r²SCAN", "starting_structure": "a guess, made by putting other elements into another crystal's structure, and relaxing or resizing it with learned potentials"}, "values": {"electron_frohlich_coupling": 4.77, "electron_polaron_binding_meV": 298, "electron_polaron_mass_m_e": null, "hole_frohlich_coupling": null, "hole_polaron_binding_meV": null, "hole_polaron_mass_m_e": null, "mean_longitudinal_polar_phonon_meV": 58}, "ground_state": {"method": "r²SCAN", "program": "dft", "energy_above_hull_meV_per_atom": 8, "magnetic_order": "none"}, "notes_on_the_results": {"notes": ["ε∞ is 4.26 and ε₀ is 12.4, and 1/ε∞ − 1/ε₀, as a mean over directions, is 0.154. The longitudinal polar modes that screen most lie between 24 and 117 meV. One mean stands for them only roughly.", "Electrons, at Γ: the conductivity mass is 4.0, and α uses ⟨√m⟩² = 3.7. Summed over the polar modes, α is 4.77, and with a mean phonon of 58 meV the length √(ħ/2mω) is 4.2 Å. The polaron is bound by 298 meV, and its mass is 16. With the band's anisotropy, the coupling adds to the polaron's mass, to first order, as α = 5.44 would in a round band. By direction and band, the masses run from about 1.9 to 8.9 or more, so one mass stands for them only roughly. So heavy a carrier, with so short a length, may really be a small polaron, which this model doesn't describe. By another interpolation of the bands, summed over the whole zone with any other valleys, the conductivity mass is about 3.6 instead, so the polaron's mass counts as no value.", "Holes, at a point near k = (0.25, 0.99, 0.17): the conductivity mass is 5.1, and α uses ⟨√m⟩² = 3.8. Summed over the polar modes, α is 4.81, and with a mean phonon of 58 meV the length √(ħ/2mω) is 4.2 Å. The polaron is bound by 301 meV, and its mass is 19. By direction and band, the masses run from about 2.7 to 11 or more, so one mass stands for them only roughly. So heavy a carrier, with so short a length, may really be a small polaron, which this model doesn't describe. The band is no ellipsoid, and by a rough estimate its warping could change the polaron's mass by over a fifth. None of these numbers for the holes counts as a value, since in r²SCAN another valley at Γ, or a flat stretch of the band, lies within 0.05 eV of their edge, and the model leaves that out.", "Each band within 0.12 eV of an edge is calculated out to 0.4 Å⁻¹ from it, and interpolated smoothly between the calculated directions. The conductivity mass is from the carriers' mean squared speed in those bands, by Boltzmann's weights. Their kT is set to two fifths of the phonons' energy, so that a parabolic band's current would be carried at that energy.", "For the coupling and the range of masses, a band is taken as a parabola in each direction, which understates α and the polaron's mass where it flattens further out. Where it doesn't reach the phonons' energy, the parabola is fitted where it comes nearest to that, and is rough. In the coupling, a split-off band counts by its Boltzmann factor at 300 K, or is left out if it's over 0.04 eV away and flat in some direction. A polaron's mass is the conductivity mass times the factor that Feynman's whole solution gives for the ellipsoid that best fits its band.", "The remaining notes are on the crystal's structure and ground state.", "The crystal lies 8 meV per atom above another structure of this formula, one from the Materials Project in space group Pbcn."]}, "run_times": {"this_property": ["r²SCAN DFPT Γ-point phonons, permittivity and Born charges with their ground state (34 atoms, 24 k-points, further k-points of its own for the field's response): 2.6 min on 16 vCPUs (AMD EPYC).", "r²SCAN single point with band energies, 5 runs (34 atoms, 24 k-points): from 8 s (bands at 5 k-points) to 68 s (bands at 196 k-points) on 16 vCPUs, summing to 3.0 min.", "r²SCAN single point with band energies (34 atoms, 24 k-points, bands at 1 k-point): 26 s on 4 vCPUs (Intel Xeon).", "Together these used 91 vCPU-minutes."]}}